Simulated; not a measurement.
{"formula": "Pd(NH3)2(NO2)2", "space_group": "P-1", "property": "spin–orbit splittings at the band edges", "method": {"name": "r²SCAN with spin–orbit coupling", "program": "dft", "known_error": "In our tests on 11 semiconductors with no atom heavier than tellurium, r²SCAN's split-off energies were typically 5% under the measured ones (in Carrier and Wei, arXiv:cond-mat/0403409), while its gaps are usually too narrow, and its spin splittings have had only one test against measurement (Sakano et al., arXiv:1205.3005)."}, "notes": ["The bands, and so the gap, were made self-consistent with spin–orbit coupling, with no atom moved.", "The crystal has an inversion, which with time reversal keeps every level twofold, so no band's spins are split.", "Coordinates of k are in the reciprocal axes of the conventional cell.", "The remaining notes are on the crystal's structure and ground state.", "In a crystal of molecules, the gap in r²SCAN+rVV10 was typically 35 to 45% narrower than by G₀W₀ in our tests."], "structure": {"cell": {"a": 5.028, "b": 5.232, "c": 6.185, "alpha": 87.53, "beta": 116.88, "gamma": 98.96}, "sites": [["Pd", "1a", 0, 0, 0], ["O", "2i", 0.229, 0.3872, 0.7678], ["O", "2i", 0.3126, 0.0113, 0.7141], ["N", "2i", 0.2068, 0.1505, 0.8014], ["N", "2i", 0.2251, 0.2975, 0.2549], ["H", "2i", 0.0776, 0.417, 0.2456], ["H", "2i", 0.3085, 0.2224, 0.4241], ["H", "2i", 0.4003, 0.403, 0.2339]], "relaxed_in": "r²SCAN+rVV10", "starting_structure": "a calculated one from the Materials Project"}, "values": {"r²SCAN_gap_without_the_coupling_eV": 2.36, "r²SCAN_gap_with_the_coupling_eV": 2.34, "valence_top_at": "near k = (0.42, −0.17, 0.17)", "conduction_bottom_at": "zone-boundary point k = (0, 0.5, 0)", "valence_spin_splitting_meV": 0, "valence_spin_splitting_coefficient_α_eV_Å": 0, "conduction_spin_splitting_meV": 0, "conduction_spin_splitting_coefficient_α_eV_Å": 0}, "ground_state": {"method": "r²SCAN+rVV10", "program": "dft", "energy_above_hull_meV_per_atom": 297, "magnetic_order": "none"}, "notes_on_the_results": {"notes": ["Without the coupling, neither edge is a threefold level that lies clear of the other bands, so no split-off energy is given."]}, "run_times": {"this_property": ["r²SCAN single point (15 atoms, 72 k-points): 11 s on 4 vCPUs (Intel Xeon).", "r²SCAN single point (15 atoms, 294 k-points): 10 s on 16 vCPUs (Intel Xeon).", "r²SCAN single point with band energies (15 atoms, 72 k-points, bands at 197 k-points): 12 s on 16 vCPUs (Intel Xeon).", "r²SCAN single point with band energies (15 atoms, 72 k-points, bands at 30 k-points): 10 s on 4 vCPUs (Intel Xeon).", "r²SCAN+SOC single point with band energies (15 atoms, 72 k-points, with a search for the band edges over many further k-points): 12 s on 16 vCPUs (Intel Xeon).", "Together these used 10 vCPU-minutes."]}}